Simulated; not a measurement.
{"formula": "NiPd2Sn4", "space_group": "R-3m", "property": "orbital make-up of the electronic states", "method": {"name": "r²SCAN, with Löwdin's projections of the states", "program": "our DFT code", "known_error": "In our tests on 61 crystals, our DFT code and VASP agreed within 0.05 eV on a centre and 1 point on a share nine times in ten, but another choice of orbitals often changes a share by 10 to 60% of itself, and typically moves a centre by 0.1 eV, or by 0.3 for an early metal's d and 0.7 for a metal's p."}, "notes": ["Our DFT code projects the states on free atoms' orbitals, made orthogonal by Löwdin's method, and our own script averages over energy, so counts and shares are approximate.", "A shell's centre is the mean energy of the middle 80% of its filled states, over all its element's atoms, and its marks are the means around their 10% and 90% points. Its count includes its share of the bonds, so a formally empty shell has one too.", "Energies are from the Fermi level, and states are counted down to −12 eV, or −17 for Sn 5s and Sn 5p. A shell may have gaps between its marks, so its centre is a mean and needn't be a level. Weight in a distant band can pull a mark far out, and the centre too.", "Densities of states are of both spins, and are converged to about 5%, except beside narrow peaks and in dips. Those at the Fermi level are averaged over about 0.1 eV, so beside a steep edge they take in its tail.", "The rest of the states lies in shells that aren't named, such as most elements' outer s, or in no orbital, as between the atoms. Most metals' empty p shells aren't projected on, so their neighbours' counts and shares take in part of that weight.", "These states are calculated without spin–orbit coupling, which would split Sn 5p."], "structure": {"cell": {"a": 4.21, "c": 27.664}, "sites": [["Ni", "3a", 0, 0, 0], ["Pd", "6c", 0, 0, 0.0938], ["Sn", "6c", 0, 0, 0.1995], ["Sn", "6c", 0, 0, 0.3739]], "relaxed_in": "r²SCAN", "starting_structure": "a calculated one from the Alexandria database"}, "values": {"filled_shells": {"Ni 3d": {"electrons_per_atom": 8.9, "centre_eV": -1.83, "lower_mark_eV": -3.3, "upper_mark_eV": -1.0}, "Pd 4d": {"electrons_per_atom": 9.3, "centre_eV": -3.75, "lower_mark_eV": -5.2, "upper_mark_eV": -2.1}, "Sn 5s": {"electrons_per_atom": 1.5, "centre_eV": -7.41, "lower_mark_eV": -10.0, "upper_mark_eV": -2.1}, "Sn 5p": {"electrons_per_atom": 2.5, "centre_eV": -3.46, "lower_mark_eV": -7.5, "upper_mark_eV": -0.8}}, "states_at_the_fermi_level_per_eV_per_atom": 0.34, "mean_states_per_eV_per_atom_in_ranges_from_the_fermi_level": {"−1.5 to 0 eV": 0.62, "−0.3 to 0 eV": 0.35, "0 to 0.3 eV": 0.36, "0 to 1.5 eV": 0.39}, "shares_at_the_fermi_level_percent": {"Sn 5p": 52, "Ni 3d": 18, "Pd 4d": 15, "Sn 5s": 10, "the rest": 6}, "states_at_the_fermi_level_per_eV_per_atom_of_its_element": {"Ni 3d": 0.43, "Pd 4d": 0.17, "Sn 5s": 0.058, "Sn 5p": 0.3}}, "ground_state": {"method": "r²SCAN", "program": "our DFT code", "energy_above_hull_meV_per_atom": 34, "magnetic_order": "none"}, "notes_on_the_results": {"notes": ["Within 1.5 eV of the Fermi level the density of states, per eV and atom and averaged over about 0.1 eV, is highest (1.27) at −1.35 eV. Within 1.5 eV of the Fermi level it is lowest (0.34) at the Fermi level."]}, "run_times": {"this_property": ["Our DFT code, r²SCAN single point with density of states (7 atoms, 10×10×10 k-mesh, 18×18×18 k-mesh for the density of states): 25 s on 16 vCPUs (AMD EPYC)."]}}